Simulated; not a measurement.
{"material": "amorphous Hf₀.₇Ti₀.₃O₂ on Ge", "family": "amorphous insulators on silicon, germanium and other cubic channels", "design": {"channel": "Ge", "host": "Hf", "guest": "Ti", "share": 0.3, "nitrogen": 0}, "what": "one periodic stack of amorphous Hf₀.₇Ti₀.₃O₂ and Ge(001), with two interfaces", "formula": "Hf28Ti12Ge88O96", "method": "A stack is periodic, with two abrupt interfaces on Ge(001), and has no native oxide, interlayer, hydrogen or fixed charge. The insulator has just enough extra anions to take the electrons of the faces' cut bonds. The insulator was melted and quenched between the faces by the learned potential PET-MAD, with every mass set to 25 u, under restraints that keep the channel whole, its back bonds free of anions, the anions apart and the film unpolarised. Then r²SCAN relaxed it for up to about eight steps at one k-point, with the channel's inner planes held, and lined up the two sides by the potentials at their atoms. The insulator's edges are medians over 6 cells of the glass alone, which PET-MAD quenched and r²SCAN relaxed. They are from PBE0 with 1/ε∞ of exact exchange, in one snapshot of PET-MAD's zero-point and 300 K vibrations. The channel's edges are HSE06's at r²SCAN's lattice, with the valence edge raised as spin–orbit coupling raises r²SCAN's. The code is our DFT code, but for the channel's lattice and spin–orbit shift and the glass's ε∞, which are VASP's.", "check_against_measurements": {"summary": "This method failed its check, against internal photoemission from one group on 12 channels and photoemission from seven groups on silicon. Between channels, a change in the insulator's conduction edge over the channel's valence edge was 0.68 eV off (root mean square), where 0.5 was allowed and predicting no change gives 0.70. A change of insulator was 0.69 eV off for electrons, against 0.64, and 0.87 for holes, against 0.92. Without silica, both were about twice as far off as predicting no change. Against internal photoemission, the conduction edges of insulators other than silica lay 0.5 eV too low on silicon, on average, and 0.5 eV too high on germanium. Barriers for holes were 0.7 eV too high on average, and Al₂O₃'s and HfO₂'s on silicon 0.9 to 2.3 eV too high. Nine of the alloy channels weren't compared, SiGe among them. The channel's gap, which the barrier for electrons subtracts, is unchecked, as are the density, the permittivity and the bonds.", "properties": {}}, "caveats": ["The potential feels no long-range field, and it sets where the ions near the interface end up, and so the interface's dipole. Melting eight pairs again in r²SCAN moved their mean barriers by up to 0.7 eV, and the standard errors leave that out.", "A stack has a gap if r²SCAN gives it over 0.3 eV at its one k-point. The others are averaged in, and the mean is unsound if they are the majority.", "By our own rule, a cell is partly crystallised if its cations' strongest Bragg peak is over half a perfect crystal's. Glassy ones have 0.15 to 0.4 of it, and some lie between.", "The hybrid's gaps of these glasses can miss those of real films by about 2 eV either way. Silica's is 9.9 eV against a measured 8.9 (Afanas'ev and Stesmans, 2000)."], "against_photoemission": "This very pair wasn't compared. In the check's HfO₂ on Ge, the insulator's conduction edge over the channel's valence edge is 0.52 eV above one group's measured value, and the barrier for holes is within 0.1 eV of what follows from that group's gap of the insulator. This design may miss by another amount.", "this_stack": {"electron_barrier_ev": 1.916, "hole_barrier_ev": 2.757, "r2scan_gap_at_one_k_point_ev": 0.716}, "mean_of_all_stacks": {"electron_barrier_ev": 1.881, "hole_barrier_ev": 2.792, "percent_with_a_gap": 90.0}, "partly_crystallised": false, "strongest_bragg_peak_of_the_cations": 0.338, "mean_atom_of_the_channel_faces": {"bonds_to_insulator_anions": 2.062, "bonds_to_insulator_cations": 0.0, "bonds_along_the_face": 0.0, "share_with_under_four_bonds": 0.0}, "largest_force_left_ev_angstrom": 0.514, "quench_ps": 13.8, "structure_from_learned_potential": {"lattice_angstrom": [[11.361, 0.0, 0.0], [0.0, 11.361, 0.0], [0.0, 0.0, 30.849]], "sites_fractional": [["Ge", 0.9465, 0.9493, 0.4631], ["Ge", 0.2469, 0.2447, 0.4676], ["Ge", 0.0123, 0.5187, 0.45], ["Ge", 0.2193, 0.7195, 0.4618], ["Ge", 0.5223, 0.0216, 0.4646], ["Ge", 0.728, 0.2435, 0.4688], ["Ge", 0.5349, 0.5452, 0.4672], ["Ge", 0.7447, 0.7432, 0.4502], ["Ge", 0.1311, 0.3686, 0.4154], ["Ge", 0.3727, 0.1239, 0.4196], ["Ge", 0.1152, 0.8711, 0.4184], ["Ge", 0.3773, 0.6265, 0.4178], ["Ge", 0.6235, 0.3823, 0.42], ["Ge", 0.8672, 0.1243, 0.4207], ["Ge", 0.6178, 0.8806, 0.4133], ["Ge", 0.877, 0.6285, 0.4058], ["Ge", 0.9983, 0.2454, 0.3716], ["Ge", 0.2478, 0.9986, 0.3724], ["Ge", 0.0037, 0.756, 0.3657], ["Ge", 0.2548, 0.4976, 0.3702], ["Ge", 0.4975, 0.2525, 0.3722], ["Ge", 0.7495, 0.0035, 0.3695], ["Ge", 0.4956, 0.7512, 0.3691], ["Ge", 0.7468, 0.4954, 0.3683], ["Ge", 0.125, 0.125, 0.3222], ["Ge", 0.375, 0.375, 0.3222], ["Ge", 0.125, 0.625, 0.3222], ["Ge", 0.375, 0.875, 0.3222], ["Ge", 0.625, 0.125, 0.3222], ["Ge", 0.875, 0.375, 0.3222], ["Ge", 0.625, 0.625, 0.3222], ["Ge", 0.875, 0.875, 0.3222], ["Ge", 0.0, 0.0, 0.2762], ["Ge", 0.25, 0.25, 0.2762], ["Ge", 0.0, 0.5, 0.2762], ["Ge", 0.25, 0.75, 0.2762], ["Ge", 0.5, 0.0, 0.2762], ["Ge", 0.75, 0.25, 0.2762], ["Ge", 0.5, 0.5, 0.2762], ["Ge", 0.75, 0.75, 0.2762], ["Ge", 0.125, 0.375, 0.2302], ["Ge", 0.375, 0.125, 0.2302], ["Ge", 0.125, 0.875, 0.2302], ["Ge", 0.375, 0.625, 0.2302], ["Ge", 0.625, 0.375, 0.2302], ["Ge", 0.875, 0.125, 0.2302], ["Ge", 0.625, 0.875, 0.2302], ["Ge", 0.875, 0.625, 0.2302], ["Ge", 0.0, 0.25, 0.1841], ["Ge", 0.25, 0.0, 0.1841], ["Ge", 0.0, 0.75, 0.1841], ["Ge", 0.25, 0.5, 0.1841], ["Ge", 0.5, 0.25, 0.1841], ["Ge", 0.75, 0.0, 0.1841], ["Ge", 0.5, 0.75, 0.1841], ["Ge", 0.75, 0.5, 0.1841], ["Ge", 0.125, 0.125, 0.1381], ["Ge", 0.375, 0.375, 0.1381], ["Ge", 0.125, 0.625, 0.1381], ["Ge", 0.375, 0.875, 0.1381], ["Ge", 0.625, 0.125, 0.1381], ["Ge", 0.875, 0.375, 0.1381], ["Ge", 0.625, 0.625, 0.1381], ["Ge", 0.875, 0.875, 0.1381], ["Ge", 0.0051, 0.9934, 0.0898], ["Ge", 0.2478, 0.2571, 0.0924], ["Ge", 0.9976, 0.5026, 0.0891], ["Ge", 0.2511, 0.7539, 0.0924], ["Ge", 0.5018, 0.997, 0.0922], ["Ge", 0.7553, 0.245, 0.0921], ["Ge", 0.496, 0.4991, 0.0918], ["Ge", 0.7572, 0.749, 0.0898], ["Ge", 0.1238, 0.378, 0.0436], ["Ge", 0.3758, 0.13, 0.0509], ["Ge", 0.1447, 0.8787, 0.0412], ["Ge", 0.3722, 0.631, 0.047], ["Ge", 0.6295, 0.3753, 0.0492], ["Ge", 0.8698, 0.1105, 0.0453], ["Ge", 0.6325, 0.8777, 0.0465], ["Ge", 0.8807, 0.6283, 0.0381], ["Ge", 0.0224, 0.2191, 0.0038], ["Ge", 0.2567, 0.0323, 0.9966], ["Ge", 0.0267, 0.7518, 0.9921], ["Ge", 0.2302, 0.5308, 0.9988], ["Ge", 0.5128, 0.2375, 0.005], ["Ge", 0.724, 0.0117, 0.9895], ["Ge", 0.5291, 0.7257, 0.0054], ["Ge", 0.7294, 0.5054, 0.999], ["O", 0.2686, 0.6781, 0.6858], ["O", 0.8458, 0.3369, 0.601], ["O", 0.0251, 0.347, 0.5447], ["Hf", 0.6643, 0.1118, 0.8384], ["Hf", 0.8707, 0.4327, 0.5413], ["O", 0.4858, 0.7982, 0.958], ["O", 0.9258, 0.3239, 0.7908], ["O", 0.4193, 0.1951, 0.7681], ["O", 0.7119, 0.695, 0.9025], ["O", 0.9037, 0.7043, 0.7914], ["O", 0.0632, 0.2402, 0.6345], ["Hf", 0.5582, 0.5797, 0.5795], ["O", 0.4717, 0.008, 0.6991], ["O", 0.7551, 0.3012, 0.5202], ["Ti", 0.9886, 0.671, 0.5948], ["Hf", 0.7407, 0.2826, 0.7509], ["Ti", 0.0897, 0.2587, 0.9033], ["O", 0.2963, 0.3934, 0.6597], ["Ti", 0.5731, 0.125, 0.6671], ["O", 0.509, 0.0157, 0.6217], ["O", 0.0306, 0.9718, 0.8159], ["O", 0.2614, 0.0902, 0.6389], ["O", 0.1389, 0.7331, 0.8704], ["O", 0.4834, 0.9684, 0.5166], ["Ti", 0.8903, 0.9552, 0.5652], ["O", 0.9356, 0.8278, 0.5937], ["Hf", 0.7632, 0.7249, 0.7513], ["O", 0.2125, 0.2396, 0.7098], ["O", 0.7349, 0.8867, 0.7347], ["O", 0.1249, 0.2336, 0.8412], ["Ti", 0.3712, 0.3931, 0.9131], ["O", 0.8179, 0.0566, 0.8605], ["O", 0.8984, 0.4478, 0.4777], ["O", 0.9503, 0.099, 0.5865], ["Ti", 0.2158, 0.2455, 0.6515], ["Hf", 0.9, 0.9652, 0.9118], ["O", 0.3323, 0.4792, 0.9614], ["Ti", 0.1127, 0.5975, 0.8993], ["O", 0.5147, 0.7509, 0.5715], ["O", 0.8943, 0.2827, 0.8714], ["O", 0.6456, 0.2153, 0.8958], ["Hf", 0.3974, 0.3232, 0.7223], ["O", 0.6555, 0.2854, 0.8136], ["O", 0.4292, 0.5021, 0.7159], ["Ti", 0.6109, 0.4238, 0.8469], ["O", 0.7399, 0.9027, 0.9473], ["O", 0.1672, 0.1633, 0.5063], ["Ti", 0.8161, 0.0179, 0.7251], ["O", 0.8101, 0.1223, 0.7809], ["O", 0.3272, 0.6365, 0.7879], ["O", 0.8341, 0.0404, 0.6665], ["O", 0.5974, 0.113, 0.9799], ["O", 0.6869, 0.7247, 0.8151], ["O", 0.3498, 0.3612, 0.8501], ["O", 0.8241, 0.1006, 0.9524], ["Hf", 0.3587, 0.5532, 0.6594], ["O", 0.4864, 0.761, 0.862], ["O", 0.4254, 0.8295, 0.7671], ["O", 0.7038, 0.4307, 0.6581], ["Hf", 0.4359, 0.0105, 0.7628], ["Hf", 0.0925, 0.2063, 0.5627], ["O", 0.989, 0.8509, 0.9516], ["Ti", 0.7986, 0.6791, 0.8565], ["O", 0.1166, 0.6096, 0.4794], ["Hf", 0.5603, 0.9232, 0.5704], ["O", 0.7111, 0.5038, 0.5719], ["O", 0.763, 0.4979, 0.8491], ["O", 0.3444, 0.3342, 0.4989], ["Hf", 0.4791, 0.1105, 0.9189], ["O", 0.4121, 0.144, 0.8626], ["Hf", 0.8808, 0.4791, 0.6862], ["O", 0.5223, 0.5179, 0.8148], ["O", 0.4509, 0.2699, 0.9526], ["O", 0.0955, 0.4776, 0.8065], ["O", 0.0612, 0.1575, 0.7666], ["O", 0.9325, 0.5976, 0.549], ["O", 0.7676, 0.459, 0.7431], ["O", 0.532, 0.5862, 0.6459], ["Hf", 0.12, 0.9926, 0.756], ["O", 0.1357, 0.8082, 0.7724], ["O", 0.2346, 0.2819, 0.9193], ["O", 0.9515, 0.5725, 0.6381], ["Hf", 0.879, 0.1912, 0.6408], ["Ti", 0.6833, 0.3549, 0.6081], ["Hf", 0.5887, 0.8213, 0.9078], ["Hf", 0.0239, 0.7925, 0.826], ["O", 0.8658, 0.2857, 0.6968], ["O", 0.6262, 0.1284, 0.4817], ["O", 0.2566, 0.5375, 0.8841], ["O", 0.0554, 0.4296, 0.8935], ["O", 0.8389, 0.8395, 0.4809], ["O", 0.7593, 0.407, 0.9561], ["O", 0.9574, 0.6115, 0.8673], ["Hf", 0.9607, 0.141, 0.8256], ["O", 0.5935, 0.6635, 0.7448], ["O", 0.4586, 0.2296, 0.6707], ["O", 0.3564, 0.5622, 0.5885], ["O", 0.9652, 0.9619, 0.7296], ["O", 0.3328, 0.859, 0.6152], ["O", 0.523, 0.4339, 0.8965], ["Hf", 0.2685, 0.4961, 0.8196], ["O", 0.1317, 0.1201, 0.983], ["O", 0.6856, 0.1979, 0.6276], ["O", 0.5734, 0.0124, 0.7992], ["O", 0.5777, 0.3516, 0.7316], ["Hf", 0.5056, 0.6957, 0.8041], ["Hf", 0.615, 0.5184, 0.7081], ["Hf", 0.799, 0.2595, 0.9251], ["O", 0.034, 0.4524, 0.7151], ["O", 0.2581, 0.9275, 0.7109], ["Hf", 0.2784, 0.7596, 0.7412], ["O", 0.7284, 0.9492, 0.5641], ["O", 0.8849, 0.8298, 0.8673], ["O", 0.4794, 0.5243, 0.5212], ["Hf", 0.0868, 0.3372, 0.7565], ["O", 0.6712, 0.1383, 0.7151], ["O", 0.1491, 0.687, 0.5904], ["Hf", 0.3023, 0.7343, 0.5718], ["Ti", 0.3497, 0.9726, 0.6563], ["O", 0.267, 0.3623, 0.7737], ["O", 0.2809, 0.7709, 0.5108], ["O", 0.9832, 0.9817, 0.5171], ["Hf", 0.3671, 0.3914, 0.5579], ["O", 0.1231, 0.6285, 0.9638], ["O", 0.7814, 0.6308, 0.6971], ["O", 0.2496, 0.2827, 0.5843], ["O", 0.3487, 0.0278, 0.9507], ["O", 0.0188, 0.0946, 0.8949], ["Hf", 0.3007, 0.2055, 0.8196], ["O", 0.5194, 0.3823, 0.5887], ["O", 0.274, 0.0373, 0.7927], ["Hf", 0.9402, 0.4407, 0.8423], ["O", 0.5841, 0.9921, 0.8893], ["O", 0.9783, 0.2799, 0.9533], ["O", 0.6488, 0.6507, 0.4828], ["O", 0.62, 0.6096, 0.9844]]}, "structure_after_r2scan": {"lattice_angstrom": [[11.361, 0.0, 0.0], [0.0, 11.361, 0.0], [0.0, 0.0, 30.849]], "sites_fractional": [["Ge", 0.966, 0.9667, 0.4621], ["Ge", 0.2458, 0.2542, 0.4647], ["Ge", 0.0107, 0.5176, 0.4499], ["Ge", 0.2205, 0.7182, 0.4591], ["Ge", 0.5209, 0.0254, 0.463], ["Ge", 0.7281, 0.2432, 0.4694], ["Ge", 0.5472, 0.5535, 0.4635], ["Ge", 0.7561, 0.7586, 0.4523], ["Ge", 0.1301, 0.3736, 0.4138], ["Ge", 0.3754, 0.1327, 0.4189], ["Ge", 0.1214, 0.8728, 0.4171], ["Ge", 0.3816, 0.6287, 0.4169], ["Ge", 0.6312, 0.3855, 0.4202], ["Ge", 0.8698, 0.1298, 0.4208], ["Ge", 0.6219, 0.8859, 0.4137], ["Ge", 0.8802, 0.6342, 0.4074], ["Ge", 0.9995, 0.2475, 0.3703], ["Ge", 0.2516, 0.0031, 0.3714], ["Ge", 0.0055, 0.7579, 0.3653], ["Ge", 0.2564, 0.5001, 0.369], ["Ge", 0.5026, 0.2567, 0.3712], ["Ge", 0.7529, 0.0067, 0.3691], ["Ge", 0.4998, 0.7543, 0.3685], ["Ge", 0.7507, 0.4999, 0.3681], ["Ge", 0.125, 0.125, 0.3222], ["Ge", 0.375, 0.375, 0.3222], ["Ge", 0.125, 0.625, 0.3222], ["Ge", 0.375, 0.875, 0.3222], ["Ge", 0.625, 0.125, 0.3222], ["Ge", 0.875, 0.375, 0.3222], ["Ge", 0.625, 0.625, 0.3222], ["Ge", 0.875, 0.875, 0.3222], ["Ge", 0.0, 0.0, 0.2762], ["Ge", 0.25, 0.25, 0.2762], ["Ge", 0.0, 0.5, 0.2762], ["Ge", 0.25, 0.75, 0.2762], ["Ge", 0.5, 0.0, 0.2762], ["Ge", 0.75, 0.25, 0.2762], ["Ge", 0.5, 0.5, 0.2762], ["Ge", 0.75, 0.75, 0.2762], ["Ge", 0.125, 0.375, 0.2302], ["Ge", 0.375, 0.125, 0.2302], ["Ge", 0.125, 0.875, 0.2302], ["Ge", 0.375, 0.625, 0.2302], ["Ge", 0.625, 0.375, 0.2302], ["Ge", 0.875, 0.125, 0.2302], ["Ge", 0.625, 0.875, 0.2302], ["Ge", 0.875, 0.625, 0.2302], ["Ge", 0.0, 0.25, 0.1841], ["Ge", 0.25, 0.0, 0.1841], ["Ge", 0.0, 0.75, 0.1841], ["Ge", 0.25, 0.5, 0.1841], ["Ge", 0.5, 0.25, 0.1841], ["Ge", 0.75, 0.0, 0.1841], ["Ge", 0.5, 0.75, 0.1841], ["Ge", 0.75, 0.5, 0.1841], ["Ge", 0.125, 0.125, 0.1381], ["Ge", 0.375, 0.375, 0.1381], ["Ge", 0.125, 0.625, 0.1381], ["Ge", 0.375, 0.875, 0.1381], ["Ge", 0.625, 0.125, 0.1381], ["Ge", 0.875, 0.375, 0.1381], ["Ge", 0.625, 0.625, 0.1381], ["Ge", 0.875, 0.875, 0.1381], ["Ge", 0.0021, 0.9939, 0.0897], ["Ge", 0.2475, 0.2568, 0.0926], ["Ge", 0.9966, 0.502, 0.0895], ["Ge", 0.2514, 0.7526, 0.0924], ["Ge", 0.502, 0.996, 0.0923], ["Ge", 0.7545, 0.2441, 0.0919], ["Ge", 0.4954, 0.4972, 0.0916], ["Ge", 0.7565, 0.7489, 0.0896], ["Ge", 0.1198, 0.3752, 0.0435], ["Ge", 0.3733, 0.1272, 0.0507], ["Ge", 0.1383, 0.8735, 0.0413], ["Ge", 0.3695, 0.6274, 0.0462], ["Ge", 0.6258, 0.3702, 0.0479], ["Ge", 0.8646, 0.1078, 0.0435], ["Ge", 0.6297, 0.8746, 0.045], ["Ge", 0.8782, 0.6248, 0.0377], ["Ge", 0.0182, 0.2164, 0.004], ["Ge", 0.2467, 0.0277, 0.9988], ["Ge", 0.024, 0.745, 0.9912], ["Ge", 0.2262, 0.5252, 0.9989], ["Ge", 0.5108, 0.2293, 0.0035], ["Ge", 0.7207, 0.0072, 0.9875], ["Ge", 0.526, 0.7208, 0.0047], ["Ge", 0.7268, 0.5022, 0.999], ["O", 0.2729, 0.6653, 0.6843], ["O", 0.8489, 0.336, 0.6056], ["O", 0.0143, 0.3099, 0.5427], ["Hf", 0.6515, 0.099, 0.8419], ["Hf", 0.8766, 0.4197, 0.542], ["O", 0.4844, 0.7907, 0.9561], ["O", 0.9307, 0.3068, 0.7882], ["O", 0.4142, 0.1693, 0.7671], ["O", 0.7112, 0.6844, 0.9017], ["O", 0.9092, 0.678, 0.7888], ["O", 0.0559, 0.2019, 0.629], ["Hf", 0.5548, 0.5655, 0.5741], ["O", 0.4792, 0.991, 0.6985], ["O", 0.7526, 0.2943, 0.5224], ["Ti", 0.9931, 0.6625, 0.5928], ["Hf", 0.7422, 0.2675, 0.7486], ["Ti", 0.0866, 0.2398, 0.9027], ["O", 0.2848, 0.3851, 0.6308], ["Ti", 0.5755, 0.1128, 0.6657], ["O", 0.5065, 0.0044, 0.621], ["O", 0.0262, 0.9567, 0.8114], ["O", 0.2637, 0.0737, 0.6455], ["O", 0.1379, 0.7112, 0.8656], ["O", 0.4775, 0.9685, 0.5143], ["Ti", 0.8749, 0.9344, 0.5548], ["O", 0.9303, 0.817, 0.5853], ["Hf", 0.7673, 0.6918, 0.7484], ["O", 0.2172, 0.2686, 0.7], ["O", 0.7605, 0.8579, 0.7353], ["O", 0.1235, 0.2136, 0.8419], ["Ti", 0.3652, 0.3831, 0.912], ["O", 0.8119, 0.0451, 0.8558], ["O", 0.901, 0.4408, 0.4784], ["O", 0.9195, 0.0761, 0.5814], ["Ti", 0.2072, 0.2284, 0.6419], ["Hf", 0.893, 0.9529, 0.9093], ["O", 0.3228, 0.4652, 0.9613], ["Ti", 0.1116, 0.5821, 0.8981], ["O", 0.5091, 0.7389, 0.567], ["O", 0.8996, 0.2684, 0.87], ["O", 0.6474, 0.2267, 0.8928], ["Hf", 0.3995, 0.2973, 0.723], ["O", 0.6597, 0.2637, 0.8114], ["O", 0.4134, 0.4709, 0.7065], ["Ti", 0.6139, 0.3966, 0.8507], ["O", 0.7375, 0.8942, 0.9456], ["O", 0.1573, 0.1555, 0.4937], ["Ti", 0.83, 0.9968, 0.7226], ["O", 0.8302, 0.1071, 0.7719], ["O", 0.3332, 0.6105, 0.7858], ["O", 0.8145, 0.024, 0.6649], ["O", 0.5878, 0.1021, 0.9779], ["O", 0.6923, 0.6952, 0.8124], ["O", 0.3465, 0.3417, 0.85], ["O", 0.8144, 0.0953, 0.9485], ["Hf", 0.3493, 0.5387, 0.6527], ["O", 0.4948, 0.7521, 0.8591], ["O", 0.4313, 0.8054, 0.7669], ["O", 0.6869, 0.4096, 0.6546], ["Hf", 0.4386, 0.9854, 0.7626], ["Hf", 0.0787, 0.1607, 0.552], ["O", 0.9843, 0.8405, 0.9496], ["Ti", 0.7981, 0.6609, 0.8565], ["O", 0.117, 0.6102, 0.4772], ["Hf", 0.5465, 0.9118, 0.568], ["O", 0.7125, 0.4932, 0.5701], ["O", 0.7632, 0.4747, 0.8506], ["O", 0.3196, 0.3453, 0.5028], ["Hf", 0.4587, 0.0948, 0.9209], ["O", 0.4136, 0.1303, 0.8618], ["Hf", 0.8725, 0.4571, 0.6783], ["O", 0.5285, 0.4931, 0.8172], ["O", 0.4438, 0.2569, 0.9516], ["O", 0.0967, 0.4626, 0.8034], ["O", 0.0883, 0.1478, 0.7649], ["O", 0.9474, 0.5815, 0.5475], ["O", 0.7677, 0.4431, 0.7377], ["O", 0.5208, 0.5729, 0.6421], ["Hf", 0.1285, 0.9757, 0.7552], ["O", 0.1374, 0.7899, 0.7708], ["O", 0.2318, 0.2639, 0.9181], ["O", 0.9528, 0.5651, 0.6354], ["Hf", 0.8706, 0.17, 0.6368], ["Ti", 0.6799, 0.3405, 0.6029], ["Hf", 0.589, 0.812, 0.9072], ["Hf", 0.0207, 0.7756, 0.8229], ["O", 0.8607, 0.2663, 0.6926], ["O", 0.6263, 0.1284, 0.4809], ["O", 0.2581, 0.5218, 0.8836], ["O", 0.0585, 0.4158, 0.8907], ["O", 0.8537, 0.8604, 0.4856], ["O", 0.7613, 0.4054, 0.9558], ["O", 0.9545, 0.5943, 0.8674], ["Hf", 0.96, 0.1267, 0.8218], ["O", 0.5914, 0.6398, 0.7431], ["O", 0.4596, 0.2183, 0.6688], ["O", 0.3575, 0.5539, 0.5812], ["O", 0.9838, 0.9604, 0.7206], ["O", 0.3378, 0.8535, 0.6103], ["O", 0.5155, 0.4257, 0.8975], ["Hf", 0.2677, 0.4759, 0.819], ["O", 0.1245, 0.1154, 0.9826], ["O", 0.6821, 0.1837, 0.6223], ["O", 0.5754, 0.9975, 0.799], ["O", 0.5734, 0.3422, 0.7336], ["Hf", 0.5105, 0.6699, 0.8038], ["Hf", 0.6049, 0.5001, 0.7037], ["Hf", 0.8006, 0.2585, 0.9242], ["O", 0.0217, 0.4384, 0.7108], ["O", 0.2702, 0.9098, 0.7131], ["Hf", 0.2821, 0.739, 0.7411], ["O", 0.7143, 0.9276, 0.5599], ["O", 0.8835, 0.816, 0.8645], ["O", 0.4939, 0.5206, 0.5152], ["Hf", 0.0891, 0.3286, 0.7516], ["O", 0.6619, 0.1324, 0.7144], ["O", 0.1536, 0.6806, 0.5908], ["Hf", 0.3051, 0.7259, 0.5681], ["Ti", 0.3572, 0.956, 0.6564], ["O", 0.2685, 0.3409, 0.7739], ["O", 0.2773, 0.7713, 0.5087], ["O", 0.0025, 0.0017, 0.5165], ["Hf", 0.3478, 0.3687, 0.5652], ["O", 0.1189, 0.6199, 0.9625], ["O", 0.7731, 0.6097, 0.691], ["O", 0.2407, 0.2263, 0.5772], ["O", 0.3314, 0.0113, 0.9513], ["O", 0.0138, 0.0769, 0.8935], ["Hf", 0.2953, 0.1845, 0.8185], ["O", 0.5163, 0.3694, 0.5833], ["O", 0.2792, 0.0117, 0.795], ["Hf", 0.9419, 0.4246, 0.8399], ["O", 0.5785, 0.988, 0.8921], ["O", 0.9754, 0.2712, 0.9523], ["O", 0.6598, 0.6611, 0.4814], ["O", 0.6172, 0.6058, 0.9835]]}, "definitions": "The barrier for holes is the channel's valence edge less the insulator's, and that for electrons is the insulator's conduction edge less the channel's. By our own rule, the glass's valence edge passes over one filled level for every 20 anions, which in oxides usually puts it 0.2 to 0.7 eV under the highest, and with nitrogen can put it further. Its conduction edge passes over up to as many empty levels that are spread over fewer than ten atoms.", "run_times": ["r²SCAN and HSE06 on the channel's crystal in our DFT code (8 atoms): 44 s on 16 vCPUs (Intel Xeon).", "melt, quench and vibrations of the glass with PET-MAD, 6 runs (99 atoms): 1,071 to 1,687 s each on 4 vCPUs (AMD EPYC, Intel Xeon).", "r²SCAN relaxation of the glass in our DFT code, 6 runs (99 atoms): 210 to 593 s each on 16 vCPUs (AMD EPYC).", "levels of the glass in our DFT code, once with HSE06 and twice with dielectric-dependent PBE0, 6 runs (99 atoms): 359 to 707 s each on 16 vCPUs (AMD EPYC, Intel Xeon).", "melt and quench of the insulator on the channel with PET-MAD, 10 runs (224 atoms): 594 to 1,054 s each on 16 vCPUs (AMD EPYC, Intel Xeon).", "r²SCAN relaxation of the stack in our DFT code, 10 runs (224 atoms): 370 to 899 s each on 16 vCPUs (AMD EPYC, Intel Xeon)."]}